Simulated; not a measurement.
{"formula": "Sc4Ta2Sn3C3", "space_group": "C2/c", "property": "electric field gradients and quadrupole couplings", "method": {"name": "r²SCAN", "program": "dft", "known_error": "In our tests on 74 crystals, 83 quadrupole couplings of various elements lay typically 10% from the measured ones, and within 25% four times in five, though small ones can be far off."}, "notes": ["The gradients are for atoms at rest. Vzz is the tensor's principal value of largest size. A coupling is the size of eQVzz/h, for the isotope's tabulated quadrupole moment Q (Stone, IAEA, INDC(NDS)-0833, 2021). A site's number counts its element's sites in the structure's order.", "Spin–orbit coupling is left out, which can move the gradients at and beside Ta and Sn. In our tests it moved some heavy elements' by next to nothing, and Bi's in Bi₂Se₃ by over half."], "caution": "Some of these results are doubtful; see the notes after them.", "values": {"sites": {"Sc1": {"Vzz_1e21_V_per_m2": 1.48, "asymmetry": 0.39, "Vzz_axis": "at 68° to its shortest bond (to C)", "isotope": "45Sc", "quadrupole_coupling_size_MHz": 7.88, "highest_NQR_line_MHz": 1.66}, "Sc2": {"Vzz_1e21_V_per_m2": 1.43, "asymmetry": 0.35, "Vzz_axis": "at 41° to its shortest bond (to C)", "isotope": "45Sc", "quadrupole_coupling_size_MHz": 7.61, "highest_NQR_line_MHz": 1.61}, "Ta": {"Vzz_1e21_V_per_m2": 15.4, "asymmetry": 0.29, "isotope": "181Ta", "quadrupole_coupling_size_MHz": 1177, "highest_NQR_line_MHz": 250}, "Sn1": {"Vzz_1e21_V_per_m2": -30.3, "asymmetry": 0.11}, "Sn2": {"Vzz_1e21_V_per_m2": -31.0, "asymmetry": 0.08}, "C1": {"Vzz_1e21_V_per_m2": -0.9, "asymmetry": 0.45}, "C2": {"Vzz_1e21_V_per_m2": 0.61, "asymmetry": 0.4}}}, "structure": {"cell": {"a": 9.942, "b": 5.754, "c": 14.671, "beta": 103.26}, "sites": [["Sc", "8f", 0.1124, 0.0745, 0.0863], ["Sc", "8f", 0.2166, 0.0886, 0.4137], ["Ta", "8f", 0.0617, 0.4129, 0.9242], ["Sn", "4e", 0, 0.8949, 0.25], ["Sn", "8f", 0.1556, 0.4285, 0.2482], ["C", "4c", 0.25, 0.25, 0], ["C", "8f", 0.0784, 0.2642, 0.4999]], "relaxed_in": "r²SCAN", "starting_structure": "a calculated one from the Open Quantum Materials Database"}, "ground_state": {"method": "r²SCAN", "program": "dft", "energy_above_hull_meV_per_atom": 14, "magnetic_order": "none"}, "notes_on_the_results": {"notes": ["At Ta, Sn1, Sn2, C1 and C2, a coarser mesh of k-points may change the gradient by up to a quarter, or by 0.04 × 10²¹ V/m² where it is small."]}, "run_times": {"this_property": ["r²SCAN single point with electric field gradients, 2 runs (24 atoms): 34 s (243 k-points) and 62 s (484 k-points) on 16 vCPUs (Intel Xeon)."]}}